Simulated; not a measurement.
{"formula": "CdZnSe2", "space_group": "P3m1", "property": "point defect", "of": {"defect": "In on Cd's site"}, "method": {"name": "DD-RSH-CAM supercell at one k-point, with the atoms held where r²SCAN+rVV10 left them after a search in PBEsol, and corrected for its size", "program": "VASP 6.6.1, with our DFT code for the band gap and the permittivities, and pydefect 0.10.1 for the correction", "known_error": "Seventeen donors' levels were 0.19 eV from measured ones on average, but the six deeper than 0.1 eV were 0.4 off and the worst 1.7."}, "notes": ["Charges from +1 to −1 were calculated, in a supercell of 48 atoms whose images lie 10.7 Å apart. There, at one mean-value k-point, away from Γ, VASP relaxed twelve defect structures with PBEsol, and then, with r²SCAN+rVV10, the best at each charge that the defect held. A relaxation stops, often at its first step in the second functional, once it is predicted to gain under 4 meV more in the first or 8 meV in the second, and that gain is counted. One that runs out of steps may have up to 50 meV left. The size correction (after Kumagai and Oba) uses a static permittivity of 9.5 to 9.7 by axis.", "Only the nearest neighbours are listed, so longer bonds may be left out.", "A shallow level's depth isn't the hybrid's own, since the model takes its mass and permittivity from the study in r²SCAN.", "The remaining notes are on the crystal's structure and ground state.", "The gap in r²SCAN+rVV10 is typically 20 to 30% too narrow, by our tests."], "values": {"host_band_gap_eV": 2.31, "stable_charges": [1, 0], "transition_levels": [{"charges": "+1/0", "above_valence_band_eV": 2.29, "below_conduction_band_eV": 0.02, "kind": "shallow donor"}]}, "structure": {"cell": {"a": 4.13, "c": 6.857}, "sites": [["Cd", "1a", 0, 0, 0], ["Zn", "1b", "1/3", "2/3", 0.492], ["Se", "1a", 0, 0, 0.3836], ["Se", "1b", "1/3", "2/3", 0.8476]], "relaxed_in": "r²SCAN+rVV10", "starting_structure": "a calculated one from the Open Quantum Materials Database"}, "ground_state": {"method": "r²SCAN+rVV10", "program": "our DFT code", "energy_above_hull_meV_per_atom": 29, "magnetic_order": "none"}, "notes_on_the_results": {"notes": ["VASP then ran DD-RSH-CAM on three of the defect's structures and on the perfect cell, with the atoms held. Those are the states that were stable in r²SCAN or might become so, and the hybrid hasn't tested any other charge. The valence-band top is the perfect cell's highest level, moved by r²SCAN's step from its k-point to the true top, and the gap of 2.3 eV is DD-RSH-CAM's by our DFT code. DD-RSH-CAM's share of exact exchange falls from 100% at short range to 16% at long range, which is the inverse of the crystal's electronic permittivity, and is half way between at 0.4 Å.", "As the Fermi level rises through the gap, the defect's charge goes from +1 to 0. (+1/0) is shallow: no deeper state of its electron was found, and a hydrogen-like model with a calculated band mass of 0.12 free-electron masses binds it by roughly 0.019 eV. No negative state was found to be stable in the gap (though the crossing (+1/−1) lies only 0.41 eV inside the conduction band).", "Counting from the valence-band top, the study from r²SCAN+rVV10's energies, in HSE06's gap of 1.8 eV, has (+1/0) shallow, about 0.019 eV from the conduction-band bottom by a hydrogen-like model.", "At a charge of +1, it has 4 Se at 2.54 to 2.61 Å, where Cd had 4 Se at 2.60 to 2.63 Å.", "The remaining notes are on the crystal's structure and ground state.", "Another structure of this formula, one built by analogy in space group I-42d, lies 25 meV per atom below the crystal."]}, "run_times": {"this_property": ["Our DFT code, r²SCAN DFPT permittivity and Born charges with their ground state (4 atoms, 288 k-points, 1,125-point k-mesh for the density and further k-points of its own for the field's response): 1.7 min on 4 vCPUs (AMD EPYC).", "Our DFT code, RPA@r²SCAN dielectric matrix at one q-point with its ground state (4 atoms, 9 k-points, 909 empty bands, 150 eV screening cutoff): 12 s on 16 vCPUs (Intel Xeon).", "Our DFT code, DD-RSH-CAM single point (4 atoms, 196 k-points): 39 s on 16 vCPUs (Intel Xeon).", "Our DFT code, r²SCAN single point, 2 runs (4 atoms): 5 s (144 k-points) and 8 s (450 k-points) on 4 vCPUs (AMD EPYC).", "Our DFT code, r²SCAN single point with band energies, 2 runs (4 atoms, 144 k-points): 7 s (bands at 4 k-points) and 10 s (bands at 82 k-points) on 4 vCPUs (AMD EPYC).", "Our DFT code, HSE06 single point (4 atoms, 196 k-points): 22 s on 16 vCPUs (Intel Xeon).", "Our DFT code, r²SCAN single point with band energies (4 atoms, 240 k-points, bands at 4 k-points): 9 s on 4 vCPUs (Intel Xeon).", "Our DFT code, r²SCAN DFPT Γ-point phonons, permittivity and Born charges with their ground state (4 atoms, 288 k-points, 648-point k-mesh for the density and further k-points of its own for the field's response): 41 s on 16 vCPUs (Intel Xeon).", "pydefect, finite-size charge corrections, 19 runs: 2 to 4 s each on 4 vCPUs, summing to 49 s.", "Its runs, timed or not, include those on the perfect crystal, and the semilocal search for the defect's structures."]}}